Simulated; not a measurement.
{"material": "monolayer GeSe on Co(0001)", "family": "contacts to monolayer semiconductors", "design": {"channel": "GeSe", "contact": "Co", "face": null}, "system": "monolayer GeSe on Co(0001)", "channel": "GeSe", "contact": "Co", "contact_structure": "hcp", "contact_face": "(0001)", "method": "One unstrained sheet on a slab of the contact, relaxed in r²SCAN+rVV10 by our DFT code, with 0.1 eV of Gaussian smearing, from a structure that the learned potential PET-MAD had chosen and relaxed. The free sheet's HSE06 band edges, with spin–orbit shifts from r²SCAN in VASP, are placed by the electrostatic potential at the sheet's innermost atoms. The values are the cells' weighted mean.", "check_against_measurements": {"summary": "Against published spectra of 18 monolayers on clean conductors (such as those of Bruix et al.), hole barriers were 0.20 eV off (root mean square, and 0.64 at worst), and the change from one channel to another 0.13 eV off, while three monolayer transistors' electron barriers (Xing et al. and Liu et al.) were 0.16 to 0.63 eV under the calculated ones. The change from one contact to another is much less sure: in those spectra it was 0.23 eV off, no better than predicting no change (0.20), and in devices, mostly of thicker flakes that were calculated as one sheet, it was 0.34 eV off against 0.42, a gain that rests on one laboratory's series, with only 5 of 14 large calculated changes measured at half their size or more. One more measured contact gave no result, as its relaxation didn't settle. A later comparison, with one spectrum each of MoSSe, WSSe, PtTe₂, phosphorene, arsenene and PbI₂ (such as that of Sakano et al.), was worse: their hole barriers were 0.38 eV off (0.73 for phosphorene), and a change of channel 0.41 eV, against 0.73 for predicting none. Beyond those, only the dichalcogenides of Mo and W, PtSe₂, InSe and GaSe were compared. The other properties, the metallic compounds and most of the other contacts weren't.", "properties": {"electron barrier": {"bar": "missed, with an error of 0.23 eV in a change of contact in spectra, against 0.20 for predicting no change, though it met the bar in devices and, over all the spectra, for a change of channel", "least_change_taken_as_resolved": "0.45 eV"}, "hole barrier": {"bar": "missed, with an error of 0.23 eV in a change of contact in spectra, against 0.20 for predicting no change, though it met the bar in devices and, over all the spectra, for a change of channel", "least_change_taken_as_resolved": "0.45 eV"}}, "failed": {"a barrier's change between two contacts, against spectra": "an error in a change of 0.23 eV, against a bar of 0.40 and 0.20 for predicting no change, though it beat that against devices"}}, "limits": "This is an ideal, clean and static contact to an undoped sheet, unlike a metal that is evaporated straight onto one. The free sheet's edges are moved rigidly, which leaves out the contact's screening of the gap and the mixing of their states. Barriers read from transistors can be far lower. Only pure Fe, Co and Ni have spin, and no charge density wave is looked for, though a contact's free top layer can relax into one. The sheet can shift one thin slab's work function by up to about 0.3 eV.", "caution": "Some of these results are doubtful; see the notes after them.", "definitions": "The electron barrier is the sheet's conduction edge less the Fermi level, and the hole barrier the Fermi level less its valence edge. The spacing is between the two facing planes of atoms. The work of separation parts the two without letting either relax.", "free_sheet": {"structure": "puckered", "lattice_A": [3.768, 4.628], "ionisation_energy_eV": 5.114, "electron_affinity_eV": 3.244}, "values": {"electron_barrier_eV": 0.972, "hole_barrier_eV": 0.898, "work_function_of_slab_underside_eV": 5.03, "vacuum_level_change_on_adding_sheet_eV": -0.484, "rigid_work_of_separation_J_per_m2": 2.661, "spacing_between_outer_planes_A": 2.05}, "cells": [{"contact_thickness": "5 planes", "contact_strains": [0.042, -0.0203], "area_A2": 69.76, "weight": 0.5, "values": {"electron_barrier_eV": 0.964, "hole_barrier_eV": 0.906, "work_function_of_slab_underside_eV": 5.027, "vacuum_level_change_on_adding_sheet_eV": -0.476, "rigid_work_of_separation_J_per_m2": 2.694, "spacing_between_outer_planes_A": 2.044}, "largest_force_eV_per_A": 0.045, "structure_from_learned_potential": {"cell_A": [[7.537, 4.628, 0.0], [-7.537, 4.628, 0.0], [0.0, 0.0, 27.169]], "symbols": ["Ge", "Ge", "Se", "Se", "Ge", "Ge", "Se", "Se", "Ge", "Ge", "Se", "Se", "Ge", "Ge", "Se", "Se", "Co", "Co", "Co", "Co", "Co", "Co", "Co", "Co", "Co", "Co", "Co", "Co", "Co", "Co", "Co", "Co", "Co", "Co", "Co", "Co", "Co", "Co", "Co", "Co", "Co", "Co", "Co", "Co", "Co", "Co", "Co", "Co", "Co", "Co", "Co", "Co", "Co", "Co", "Co", "Co", "Co", "Co", "Co", "Co", "Co", "Co", "Co", "Co", "Co", "Co", "Co", "Co", "Co", "Co", "Co", "Co", "Co", "Co", "Co", "Co", "Co", "Co", "Co", "Co", "Co"], "positions_A": [[-4.362, 4.819, 16.611], [-2.747, 6.579, 19.549], [-4.851, 5.328, 19.136], [-2.898, 7.141, 16.521], [-1.261, 0.856, 16.492], [0.951, 2.523, 19.134], [-1.051, 0.76, 18.94], [0.877, 2.665, 16.48], [-0.202, 5.42, 16.503], [0.326, 6.142, 18.887], [-1.307, 4.615, 20.169], [0.889, 8.099, 16.46], [2.979, 4.979, 16.418], [4.713, 7.193, 19.39], [2.61, 4.893, 18.79], [5.083, 8.058, 17.057], [-0.051, -0.045, 14.686], [1.746, 1.727, 14.623], [-0.616, 2.434, 14.705], [-2.91, 3.202, 14.713], [-5.254, 3.9, 14.642], [3.497, 3.504, 14.704], [1.164, 4.297, 14.889], [-1.209, 4.95, 14.55], [-3.473, 5.725, 14.674], [5.105, 5.326, 14.604], [2.875, 6.143, 14.552], [0.558, 6.742, 14.668], [-1.745, 7.438, 14.606], [-0.966, 1.068, 12.724], [0.773, 2.848, 12.724], [-1.546, 3.56, 12.724], [-3.865, 4.272, 12.724], [-6.184, 4.984, 12.724], [2.512, 4.628, 12.724], [0.193, 5.34, 12.724], [-2.126, 6.052, 12.724], [3.092, 2.136, 12.724], [4.251, 6.408, 12.724], [1.932, 7.12, 12.724], [-0.386, 7.832, 12.724], [4.831, 3.916, 12.724], [0.0, 0.0, 10.801], [1.739, 1.78, 10.801], [-0.58, 2.492, 10.801], [-2.899, 3.204, 10.801], [-5.218, 3.916, 10.801], [3.478, 3.56, 10.801], [1.16, 4.272, 10.801], [-1.16, 4.984, 10.801], [-3.478, 5.696, 10.801], [5.218, 5.34, 10.801], [2.899, 6.052, 10.801], [0.58, 6.764, 10.801], [-1.739, 7.476, 10.801], [-0.966, 1.068, 8.869], [0.773, 2.848, 8.869], [-1.546, 3.56, 8.869], [-3.865, 4.272, 8.869], [-6.184, 4.984, 8.869], [2.512, 4.628, 8.869], [0.193, 5.34, 8.869], [-2.126, 6.052, 8.869], [3.092, 2.136, 8.869], [4.251, 6.408, 8.869], [1.932, 7.12, 8.869], [-0.386, 7.832, 8.869], [4.831, 3.916, 8.869], [0.0, 0.0, 7.0], [1.739, 1.78, 7.0], [-0.58, 2.492, 7.0], [-2.899, 3.204, 7.0], [-5.218, 3.916, 7.0], [3.478, 3.56, 7.0], [1.16, 4.272, 7.0], [-1.16, 4.984, 7.0], [-3.478, 5.696, 7.0], [5.218, 5.34, 7.0], [2.899, 6.052, 7.0], [0.58, 6.764, 7.0], [-1.739, 7.476, 7.0]]}, "structure_after_dft": {"cell_A": [[7.537, 4.628, 0.0], [-7.537, 4.628, 0.0], [0.0, 0.0, 27.169]], "symbols": ["Ge", "Ge", "Se", "Se", "Ge", "Ge", "Se", "Se", "Ge", "Ge", "Se", "Se", "Ge", "Ge", "Se", "Se", "Co", "Co", "Co", "Co", "Co", "Co", "Co", "Co", "Co", "Co", "Co", "Co", "Co", "Co", "Co", "Co", "Co", "Co", "Co", "Co", "Co", "Co", "Co", "Co", "Co", "Co", "Co", "Co", "Co", "Co", "Co", "Co", "Co", "Co", "Co", "Co", "Co", "Co", "Co", "Co", "Co", "Co", "Co", "Co", "Co", "Co", "Co", "Co", "Co", "Co", "Co", "Co", "Co", "Co", "Co", "Co", "Co", "Co", "Co", "Co", "Co", "Co", "Co", "Co", "Co"], "positions_A": [[-4.73, 5.613, 16.838], [-3.086, 6.913, 19.971], [-5.098, 5.578, 19.769], [-2.958, 7.57, 17.162], [-1.258, 0.858, 16.695], [0.8, 2.805, 19.556], [-1.347, 1.147, 19.133], [0.715, 2.764, 16.817], [-0.144, 5.54, 16.678], [0.18, 6.373, 19.04], [-1.567, 4.869, 20.193], [0.929, 8.21, 16.654], [3.259, 5.021, 16.721], [4.526, 7.687, 19.103], [2.351, 5.116, 19.099], [5.001, 8.73, 16.723], [-0.129, -0.056, 14.719], [1.665, 1.738, 14.71], [-0.639, 2.447, 14.738], [-3.016, 3.118, 14.67], [-5.318, 3.879, 14.687], [3.423, 3.449, 14.683], [1.165, 4.269, 15.062], [-1.252, 4.892, 14.682], [-3.539, 5.577, 14.671], [5.056, 5.323, 14.723], [2.757, 6.011, 14.687], [0.468, 6.763, 14.764], [-1.868, 7.395, 14.849], [-0.966, 1.068, 12.768], [0.773, 2.848, 12.768], [-1.546, 3.56, 12.768], [-3.865, 4.272, 12.768], [-6.184, 4.984, 12.768], [2.512, 4.628, 12.768], [0.193, 5.34, 12.768], [-2.126, 6.052, 12.768], [3.092, 2.136, 12.768], [4.251, 6.408, 12.768], [1.932, 7.12, 12.768], [-0.386, 7.832, 12.768], [4.831, 3.916, 12.768], [0.0, 0.0, 10.789], [1.739, 1.78, 10.789], [-0.58, 2.492, 10.789], [-2.899, 3.204, 10.789], [-5.218, 3.916, 10.789], [3.478, 3.56, 10.789], [1.16, 4.272, 10.789], [-1.16, 4.984, 10.789], [-3.478, 5.696, 10.789], [5.218, 5.34, 10.789], [2.899, 6.052, 10.789], [0.58, 6.764, 10.789], [-1.739, 7.476, 10.789], [-0.966, 1.068, 8.759], [0.773, 2.848, 8.759], [-1.546, 3.56, 8.759], [-3.865, 4.272, 8.759], [-6.184, 4.984, 8.759], [2.512, 4.628, 8.759], [0.193, 5.34, 8.759], [-2.126, 6.052, 8.759], [3.092, 2.136, 8.759], [4.251, 6.408, 8.759], [1.932, 7.12, 8.759], [-0.386, 7.832, 8.759], [4.831, 3.916, 8.759], [0.0, 0.0, 6.841], [1.739, 1.78, 6.841], [-0.58, 2.492, 6.841], [-2.899, 3.204, 6.841], [-5.218, 3.916, 6.841], [3.478, 3.56, 6.841], [1.16, 4.272, 6.841], [-1.16, 4.984, 6.841], [-3.478, 5.696, 6.841], [5.218, 5.34, 6.841], [2.899, 6.052, 6.841], [0.58, 6.764, 6.841], [-1.739, 7.476, 6.841]]}}, {"contact_thickness": "6 planes", "contact_strains": [0.042, -0.0203], "area_A2": 69.76, "weight": 0.5, "values": {"electron_barrier_eV": 0.981, "hole_barrier_eV": 0.89, "work_function_of_slab_underside_eV": 5.032, "vacuum_level_change_on_adding_sheet_eV": -0.491, "rigid_work_of_separation_J_per_m2": 2.628, "spacing_between_outer_planes_A": 2.057}, "largest_force_eV_per_A": 0.03, "structure_from_learned_potential": {"cell_A": [[7.537, 4.628, 0.0], [-7.537, 4.628, 0.0], [0.0, 0.0, 29.096]], "symbols": ["Ge", "Ge", "Se", "Se", "Ge", "Ge", "Se", "Se", "Ge", "Ge", "Se", "Se", "Ge", "Ge", "Se", "Se", "Co", "Co", "Co", "Co", "Co", "Co", "Co", "Co", "Co", "Co", "Co", "Co", "Co", "Co", "Co", "Co", "Co", "Co", "Co", "Co", "Co", "Co", "Co", "Co", "Co", "Co", "Co", "Co", "Co", "Co", "Co", "Co", "Co", "Co", "Co", "Co", "Co", "Co", "Co", "Co", "Co", "Co", "Co", "Co", "Co", "Co", "Co", "Co", "Co", "Co", "Co", "Co", "Co", "Co", "Co", "Co", "Co", "Co", "Co", "Co", "Co", "Co", "Co", "Co", "Co", "Co", "Co", "Co", "Co", "Co", "Co", "Co", "Co", "Co", "Co", "Co", "Co", "Co"], "positions_A": [[-4.366, 4.821, 18.537], [-2.742, 6.576, 21.472], [-4.848, 5.322, 21.062], [-2.894, 7.141, 18.444], [-1.263, 0.86, 18.419], [0.95, 2.514, 21.064], [-1.044, 0.765, 20.875], [0.873, 2.662, 18.406], [-0.199, 5.416, 18.428], [0.335, 6.143, 20.809], [-1.303, 4.615, 22.096], [0.883, 8.1, 18.383], [2.98, 4.976, 18.34], [4.716, 7.196, 21.324], [2.622, 4.905, 20.709], [5.075, 8.054, 18.986], [-0.052, -0.044, 16.609], [1.746, 1.727, 16.548], [-0.616, 2.434, 16.625], [-2.911, 3.201, 16.637], [-5.255, 3.901, 16.567], [3.498, 3.502, 16.626], [1.165, 4.294, 16.813], [-1.208, 4.95, 16.474], [-3.472, 5.724, 16.601], [5.105, 5.326, 16.529], [2.874, 6.143, 16.475], [0.558, 6.741, 16.592], [-1.745, 7.439, 16.528], [-0.966, 1.068, 14.647], [0.773, 2.848, 14.647], [-1.546, 3.56, 14.647], [-3.865, 4.272, 14.647], [-6.184, 4.984, 14.647], [2.512, 4.628, 14.647], [0.193, 5.34, 14.647], [-2.126, 6.052, 14.647], [3.092, 2.136, 14.647], [4.251, 6.408, 14.647], [1.932, 7.12, 14.647], [-0.386, 7.832, 14.647], [4.831, 3.916, 14.647], [0.0, 0.0, 12.725], [1.739, 1.78, 12.725], [-0.58, 2.492, 12.725], [-2.899, 3.204, 12.725], [-5.218, 3.916, 12.725], [3.478, 3.56, 12.725], [1.16, 4.272, 12.725], [-1.16, 4.984, 12.725], [-3.478, 5.696, 12.725], [5.218, 5.34, 12.725], [2.899, 6.052, 12.725], [0.58, 6.764, 12.725], [-1.739, 7.476, 12.725], [-0.966, 1.068, 10.802], [0.773, 2.848, 10.802], [-1.546, 3.56, 10.802], [-3.865, 4.272, 10.802], [-6.184, 4.984, 10.802], [2.512, 4.628, 10.802], [0.193, 5.34, 10.802], [-2.126, 6.052, 10.802], [3.092, 2.136, 10.802], [4.251, 6.408, 10.802], [1.932, 7.12, 10.802], [-0.386, 7.832, 10.802], [4.831, 3.916, 10.802], [0.0, 0.0, 8.869], [1.739, 1.78, 8.869], [-0.58, 2.492, 8.869], [-2.899, 3.204, 8.869], [-5.218, 3.916, 8.869], [3.478, 3.56, 8.869], [1.16, 4.272, 8.869], [-1.16, 4.984, 8.869], [-3.478, 5.696, 8.869], [5.218, 5.34, 8.869], [2.899, 6.052, 8.869], [0.58, 6.764, 8.869], [-1.739, 7.476, 8.869], [-0.966, 1.068, 7.0], [0.773, 2.848, 7.0], [-1.546, 3.56, 7.0], [-3.865, 4.272, 7.0], [-6.184, 4.984, 7.0], [2.512, 4.628, 7.0], [0.193, 5.34, 7.0], [-2.126, 6.052, 7.0], [3.092, 2.136, 7.0], [4.251, 6.408, 7.0], [1.932, 7.12, 7.0], [-0.386, 7.832, 7.0], [4.831, 3.916, 7.0]]}, "structure_after_dft": {"cell_A": [[7.537, 4.628, 0.0], [-7.537, 4.628, 0.0], [0.0, 0.0, 29.096]], "symbols": ["Ge", "Ge", "Se", "Se", "Ge", "Ge", "Se", "Se", "Ge", "Ge", "Se", "Se", "Ge", "Ge", "Se", "Se", "Co", "Co", "Co", "Co", "Co", "Co", "Co", "Co", "Co", "Co", "Co", "Co", "Co", "Co", "Co", "Co", "Co", "Co", "Co", "Co", "Co", "Co", "Co", "Co", "Co", "Co", "Co", "Co", "Co", "Co", "Co", "Co", "Co", "Co", "Co", "Co", "Co", "Co", "Co", "Co", "Co", "Co", "Co", "Co", "Co", "Co", "Co", "Co", "Co", "Co", "Co", "Co", "Co", "Co", "Co", "Co", "Co", "Co", "Co", "Co", "Co", "Co", "Co", "Co", "Co", "Co", "Co", "Co", "Co", "Co", "Co", "Co", "Co", "Co", "Co", "Co", "Co", "Co"], "positions_A": [[-4.576, 5.179, 18.786], [-2.758, 6.728, 21.812], [-4.785, 5.435, 21.825], [-2.891, 7.333, 18.805], [-1.152, 0.87, 18.715], [1.109, 2.65, 21.479], [-0.959, 0.974, 21.188], [0.939, 2.712, 18.738], [0.038, 5.359, 18.652], [0.498, 6.244, 21.0], [-1.199, 4.763, 22.25], [0.899, 8.115, 18.6], [3.611, 5.078, 18.674], [4.888, 7.496, 21.284], [2.712, 5.03, 21.0], [5.194, 8.454, 18.902], [-0.071, -0.047, 16.69], [1.692, 1.741, 16.631], [-0.632, 2.451, 16.708], [-2.986, 3.175, 16.673], [-5.276, 3.891, 16.657], [3.452, 3.523, 16.665], [1.133, 4.217, 16.77], [-1.248, 4.912, 16.68], [-3.525, 5.715, 16.639], [5.155, 5.343, 16.656], [2.829, 6.0, 16.673], [0.533, 6.718, 16.706], [-1.794, 7.422, 16.659], [-0.966, 1.068, 14.744], [0.773, 2.848, 14.744], [-1.546, 3.56, 14.744], [-3.865, 4.272, 14.744], [-6.184, 4.984, 14.744], [2.512, 4.628, 14.744], [0.193, 5.34, 14.744], [-2.126, 6.052, 14.744], [3.092, 2.136, 14.744], [4.251, 6.408, 14.744], [1.932, 7.12, 14.744], [-0.386, 7.832, 14.744], [4.831, 3.916, 14.744], [0.0, 0.0, 12.697], [1.739, 1.78, 12.697], [-0.58, 2.492, 12.697], [-2.899, 3.204, 12.697], [-5.218, 3.916, 12.697], [3.478, 3.56, 12.697], [1.16, 4.272, 12.697], [-1.16, 4.984, 12.697], [-3.478, 5.696, 12.697], [5.218, 5.34, 12.697], [2.899, 6.052, 12.697], [0.58, 6.764, 12.697], [-1.739, 7.476, 12.697], [-0.966, 1.068, 10.749], [0.773, 2.848, 10.749], [-1.546, 3.56, 10.749], [-3.865, 4.272, 10.749], [-6.184, 4.984, 10.749], [2.512, 4.628, 10.749], [0.193, 5.34, 10.749], [-2.126, 6.052, 10.749], [3.092, 2.136, 10.749], [4.251, 6.408, 10.749], [1.932, 7.12, 10.749], [-0.386, 7.832, 10.749], [4.831, 3.916, 10.749], [0.0, 0.0, 8.698], [1.739, 1.78, 8.698], [-0.58, 2.492, 8.698], [-2.899, 3.204, 8.698], [-5.218, 3.916, 8.698], [3.478, 3.56, 8.698], [1.16, 4.272, 8.698], [-1.16, 4.984, 8.698], [-3.478, 5.696, 8.698], [5.218, 5.34, 8.698], [2.899, 6.052, 8.698], [0.58, 6.764, 8.698], [-1.739, 7.476, 8.698], [-0.966, 1.068, 6.785], [0.773, 2.848, 6.785], [-1.546, 3.56, 6.785], [-3.865, 4.272, 6.785], [-6.184, 4.984, 6.785], [2.512, 4.628, 6.785], [0.193, 5.34, 6.785], [-2.126, 6.052, 6.785], [3.092, 2.136, 6.785], [4.251, 6.408, 6.785], [1.932, 7.12, 6.785], [-0.386, 7.832, 6.785], [4.831, 3.916, 6.785]]}}], "notes_on_the_results": {"notes": ["in the first cell, the atoms of the sheet's lowest plane lie from 1.91 to 2.42 Å over the contact's top plane, and the barriers are means over places that differ by up to 0.31 eV", "a bond in the sheet has changed by over 10%, so the barriers only say where the free sheet's edges would lie"]}, "run_times": ["starting structure from the learned potential PET-MAD, 2 runs (81 to 94 atoms): 93 to 138 s each on 16 vCPUs (AMD EPYC, Intel Xeon).", "r²SCAN+rVV10 relaxation in our DFT code, 2 runs (81 to 94 atoms): 2,144 to 3,000 s each on 60 vCPUs (AMD EPYC).", "r²SCAN+rVV10 single point in our DFT code, 2 runs (81 to 94 atoms): 1,390 to 1,568 s each on 60 vCPUs (AMD EPYC).", "r²SCAN+rVV10 single points on the whole and its two parts in our DFT code, 2 runs (81 to 94 atoms): 547 to 771 s each on 60 vCPUs (AMD EPYC)."]}